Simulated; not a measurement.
{"formula": "HgMoO4", "space_group": "C2/c", "property": "lattice thermal conductivity", "of": {"temperature_K": 300}, "method": {"name": "the phonons' Boltzmann equation with three-phonon, four-phonon and isotope scattering, and wave-like tunnelling between branches, on forces from r²SCAN", "program": "The DFT code, phono3py 4.13 and FourPhonon 1.3, with our own scripts for the force constants", "known_error": "In our test of r²SCAN near 300 K on 44 crystals that are bonded in three dimensions, it lay typically 13% above single crystals' measured values and 50% above polycrystals', and one in ten was off by a factor of 2."}, "notes": ["The conductivity is a mean over directions, for the perfect lattice as it is at 0 K, whether or not that survives to this temperature.", "The force constants were fitted to the forces in 118 randomly displaced supercells, with Born charges found by perturbation theory with r²SCAN.", "The strongest bonds set the cubic forces' share, which says little of a loosely held atom.", "The carriers' medians are weighted by the heat that each mode carries, and that of the free path needn't be the product of the other two. These medians follow whichever modes still carry the heat, so more scattering can raise them.", "The carriers' speed along a direction is only its part that way, and the figures that name no direction are of the mean.", "Branches are counted from the lowest at each wavevector.", "The phonons' mesh has 810 wavevectors, and a listed mode's share of the heat is that of all its equivalent wavevectors together. The modes nearest Γ also stand for the longer waves that the mesh misses, so their shares, and those of the lowest frequencies, depend on the mesh.", "Tunnelling between branches is in the conductivity, and is left out of the shares of the heat and of the medians.", "Wavevectors q are in the reciprocal axes of the conventional cell.", "The values leave out spin–orbit coupling.", "The remaining notes are on the crystal's structure and ground state.", "The gap in r²SCAN is typically 20 to 30% too narrow, by our tests."], "values": {"conductivity_W_per_m_K": 3.0, "conductivity_by_axis_W_per_m_K": {"a": 4.5, "b": 1.6, "c": 3.6}, "principal_conductivities_W_per_m_K": [1.6, 2.4, 4.8], "isotopically_pure_conductivity_W_per_m_K": 3.0, "conductivity_in_100_nm_grains_W_per_m_K": 2.2, "conductivity_by_axis_within_one_100_nm_grain_W_per_m_K": {"a": 3.3, "b": 1.2, "c": 2.8}, "frequency_below_which_heat_is_carried_in_100_nm_grains_cm-1": {"50%": 57, "90%": 313}, "percent_of_heat_by_the_lowest_three_branches_in_100_nm_grains": 53, "lattice_thermal_diffusivity_mm2_per_s": 1.3, "isochoric_heat_capacity_MJ_per_m3_K": 2.3, "heat_carriers": {"median_free_path_nm": 19, "median_speed_km_per_s": 2.0, "median_lifetime_ps": 11, "percent_of_heat_capacity_that_carries_half_the_heat": 1.2}, "heat_carriers_along_the_best_direction": {"median_speed_km_per_s": 1.7, "median_lifetime_ps": 10, "percent_of_heat_capacity_that_carries_half_the_heat": 0.83}, "heat_carriers_along_the_worst_direction": {"median_speed_km_per_s": 1.2, "median_lifetime_ps": 12, "percent_of_heat_capacity_that_carries_half_the_heat": 0.47}, "frequency_below_which_heat_is_carried_cm-1": {"50%": 44, "90%": 264}, "percent_of_heat_by_frequency_cm-1": {"0 to 50": 57, "50 to 100": 21, "100 to 150": 9, "150 to 200": 2, "200 to 250": 1, "250 to 300": 2, "300 to 350": 2, "350 to 400": 0, "400 to 450": 0, "450 to 500": 1, "over 500": 5}, "percent_of_heat_by_branch": {"1": 19, "2": 25, "3": 19, "4": 2, "5": 5, "6": 6, "7 to 36": 24}, "modes_that_carry_the_most_heat": [{"branch": 3, "at": "q = (1/5, 0, 0)", "equivalent_wavevectors": 2, "frequency_cm-1": 34, "speed_km_per_s": 5.4, "lifetime_ps": 34, "percent_of_heat": 3.8}, {"branch": 3, "at": "q = (1/5, 0, −1/9)", "equivalent_wavevectors": 2, "frequency_cm-1": 41, "speed_km_per_s": 4.8, "lifetime_ps": 28, "percent_of_heat": 2.9}, {"branch": 3, "at": "q = (1/5, 1/9, 0)", "equivalent_wavevectors": 4, "frequency_cm-1": 39, "speed_km_per_s": 4.5, "lifetime_ps": 16, "percent_of_heat": 2.1}, {"branch": 3, "at": "q = (1/5, 1/9, −1/9)", "equivalent_wavevectors": 4, "frequency_cm-1": 45, "speed_km_per_s": 3.9, "lifetime_ps": 16, "percent_of_heat": 1.7}, {"branch": 2, "at": "q = (0, 1/9, 0)", "equivalent_wavevectors": 2, "frequency_cm-1": 15, "speed_km_per_s": 2.4, "lifetime_ps": 72, "percent_of_heat": 1.6}, {"branch": 2, "at": "q = (1/5, 1/9, 0)", "equivalent_wavevectors": 4, "frequency_cm-1": 19, "speed_km_per_s": 2.4, "lifetime_ps": 39, "percent_of_heat": 1.5}, {"branch": 3, "at": "q = (0, 1/9, 1/9)", "equivalent_wavevectors": 4, "frequency_cm-1": 34, "speed_km_per_s": 3.3, "lifetime_ps": 18, "percent_of_heat": 1.4}, {"branch": 2, "at": "q = (1/5, 0, 0)", "equivalent_wavevectors": 2, "frequency_cm-1": 17, "speed_km_per_s": 2.7, "lifetime_ps": 52, "percent_of_heat": 1.4}], "heat_capacity_weighted_anharmonic_linewidth_percent_of_frequency": 2.3, "cubic_forces_at_classical_thermal_displacements_percent_of_harmonic": 15, "four_phonon_percent_of_heat_carrying_phonons_scattering": 13, "tunnelling_percent_of_conductivity": 7}, "structure": {"cell": {"a": 11.279, "b": 6.135, "c": 5.139, "beta": 111.58}, "sites": [["Hg", "4c", 0.25, 0.25, 0], ["Mo", "4e", 0, 0.1911, 0.25], ["O", "8f", 0.0984, 0.0898, 0.0345], ["O", "8f", 0.113, 0.3633, 0.4706]], "relaxed_in": "r²SCAN", "starting_structure": "a measured one from the Crystallography Open Database"}, "ground_state": {"method": "r²SCAN", "program": "dft", "energy_above_hull_meV_per_atom": 0, "magnetic_order": "none"}, "notes_on_the_results": {"notes": ["The direction of the lowest principal value lies along b.", "The conductivity would be 16% higher without four-phonon scattering, and unchanged in the relaxation-time approximation.", "Our own correction for the longest sound waves, which phono3py's mesh samples poorly, gives 12% of the conductivity.", "The grains' walls are taken to scatter every phonon. The conductivity in grains includes 0.20 W/(m K) of tunnelling, which was calculated again with the walls' scattering added to the modes' widths. The values by axis within one grain include tunnelling.", "Tunnelling isn't calculated again for the mean values without four-phonon scattering and with one isotope of each element, but is held at 0.20 W/(m K).", "By the fitted force constants, the lowest optical mode at Γ is 63 cm⁻¹, with 92% of its kinetic energy on Hg; and the lowest mode of the waves that double the cell, at the zone-boundary point q = (1, 0, 0), is 38 cm⁻¹, with 85% of its kinetic energy on Hg and 11% on O. Under 40 cm⁻¹ the fit can be off by tens of cm⁻¹, and can hide a weak instability. A mode can be low because its atoms are heavy, so these shares needn't show which atom is held most loosely.", "A separate calculation of its harmonic spectrum, by frozen waves, found no imaginary mode at its own wavevectors."]}, "run_times": {"this_property": ["Drawing of randomly displaced supercells: 2 s on 4 vCPUs (Intel Xeon).", "r²SCAN single point, 98 runs: from 9 s (36 atoms, 4 k-points) to 26 s (48 atoms, 2×2×2 k-mesh) on 4 vCPUs (AMD EPYC), summing to 30 min.", "r²SCAN single point, 24 runs: from 5 s (60 atoms, 6 k-points) to 19 s (60 atoms, 12 k-points) on 16 vCPUs (AMD EPYC), summing to 4.4 min.", "r²SCAN DFPT permittivity and Born charges with their ground state (12 atoms, 100 k-points, further k-points of its own for the field's response): 16 s on 16 vCPUs (AMD EPYC).", "phono3py and FourPhonon, phonon Boltzmann transport with three-phonon scattering and randomly sampled four-phonon processes, after a fit of force constants to given forces (12 atoms, 810 three-phonon q-points): 5.9 min on 16 vCPUs (AMD EPYC).", "Together these used 4.8 vCPU-hours."]}}